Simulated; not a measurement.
{"formula": "K3Na2SnP3", "space_group": "Cmce", "property": "doping limits", "method": {"name": "r²SCAN+rVV10 supercells of the charged native defects, at one k-point, corrected for their size, and set against HSE06's band edges", "program": "VASP 6.6.1, with our DFT code for the band edges and the permittivity, and pydefect 0.10.1 for the correction", "known_error": "Where two crystals' limits differed by 0.75 eV or more, the one with the lower value had reached the higher measured carrier density in 26 of 26 p-type pairs, mostly against three oxides, and 36 of 47 n-type ones, and in wide gaps the limits can be too hopeful by 0.7 eV or more."}, "notes": ["The limits are from vacancies of K, Na, Sn and P; interstitial K, Na, Sn and P; the antisites P on K, P on Na, P on Sn, K on P, Na on P, Sn on K, Sn on Na, K on Sn, Na on Sn and Sn on P. Net charges are in brackets, with any spin. With its electrons paired, each is taken at its usual charges, or, if it has none, at growing charges of both signs, up to one that is too great for it, and beyond 4 only as far as its ions' full charges lead. Unpaired electrons are tried where one of those states has a level for them. A listed state needn't be the defect's stable one anywhere in the gap, and at a high charge may include carriers that the host traps beside it. The supercell has 72 atoms, and its images lie 10.5 Å apart. There, at one mean-value k-point, away from Γ, VASP relaxed 161 defect structures with PBEsol, and then, with r²SCAN+rVV10, each defect's best at each charge that it held. A relaxation stops, often at its first step in the second functional, once it is predicted to gain under 4 meV more in the first or 8 meV in the second, and that gain is counted. One that runs out of steps may have up to 50 meV left. The size correction (after Kumagai and Oba) uses a static permittivity of 8.6 to 13.2 by axis.", "A limit is the Fermi level at which the first of these native defects costs nothing, and says nothing of whether a dopant dissolves or is shallow.", "The remaining notes are on the crystal's structure and ground state.", "The gap in r²SCAN+rVV10 is typically 20 to 30% too narrow, by our tests."], "values": {"host_band_gap_eV": 1.82, "p_type_limit_above_valence_band_eV": 0.16, "n_type_limit_below_conduction_band_eV": -0.17, "growth_for_these_limits": "the best for each doping"}, "structure": {"cell": {"a": 19.827, "b": 6.617, "c": 14.904}, "sites": [["K", "8f", 0, 0.2359, 0.1802], ["K", "16g", 0.1673, 0.228, 0.8239], ["Na", "8d", 0.0808, 0, 0], ["Na", "8d", 0.2446, 0, 0], ["Sn", "8d", 0.4114, 0, 0], ["P", "8f", 0, 0.2043, 0.407], ["P", "16g", 0.1583, 0.2205, 0.604]], "relaxed_in": "r²SCAN+rVV10", "starting_structure": "a calculated one from the Materials Project"}, "ground_state": {"method": "r²SCAN+rVV10", "program": "our DFT code", "energy_above_hull_meV_per_atom": 0, "magnetic_order": "none"}, "notes_on_the_results": {"notes": ["Aligned by the mean electrostatic potential, HSE06's valence-band top lies 0.27 eV below r²SCAN+rVV10's, and its conduction-band bottom 0.10 eV above r²SCAN+rVV10's, whose gap is 1.45 eV with the supercell's settings. These values leave out spin–orbit coupling, which hardly changes the ground state's gap. The chemical potentials are bounded by the crystal's competing phases, calculated in our DFT code with r²SCAN+rVV10 at 0 K. Any lower form of its own formula is ignored.", "p-type limit: 0.16 eV, counted from the valence-band top into the gap. With the Fermi level there, interstitial Na (+) and Sn on Na (3+) cost nothing. By HSE06's edges that is too near the edge to tell whether p-type doping is hindered. This is in the growth that favours p-type doping most, with chemical potentials, counted from the elements at 0 K, of −0.43 eV for K, −0.49 eV for Na, −0.57 eV for Sn and −0.69 eV for P, in equilibrium with solid K₅P₄ (structure by analogy) and solid KP from the Materials Project.", "In that growth, with the Fermi level at the valence-band top, the formation energies, in the order in which the donors would pin it, are −0.16 eV for interstitial Na (+), −0.47 eV for Sn on Na (3+), −0.07 eV for Sn on Na (2+, spin 1/2), −0.03 eV for interstitial K (+), −0.03 eV for P on Sn (+), 0.00 eV for the P vacancy (2+, spin 1/2), 0.02 eV for the P vacancy (+), 0.42 eV for the P vacancy (3+), 0.59 eV for P on Na (2+), 1.21 eV for P on Na (4+), 0.67 eV for K on P (2+), 1.03 eV for K on P (3+, spin 1/2), 1.04 eV for P on Na (3+, spin 1/2), 0.71 eV for Na on P (2+), 1.07 eV for Na on P (3+, spin 1/2), 1.46 eV for interstitial Sn (4+), 1.13 eV for interstitial P (3+), 1.54 eV for Na on P (4+), 1.60 eV for K on P (4+), 0.84 eV for interstitial P (2+, spin 1/2), 1.27 eV for Sn on K (3+), 1.35 eV for interstitial Sn (3+, spin 1/2), 2.02 eV for P on K (4+), 1.15 eV for Sn on K (2+, spin 1/2), 0.60 eV for Sn on Na (+), 1.22 eV for interstitial Sn (2+), 1.93 eV for P on K (3+, spin 1/2), 1.57 eV for P on K (2+), 0.99 eV for interstitial P (+), 1.21 eV for Sn on K (+), 1.49 eV for P on Na (+, spin 1/2), 1.58 eV for Na on P (+, spin 1/2), 1.62 eV for interstitial Sn (+, spin 1/2), 1.77 eV for K on P (+, spin 1/2) and 1.94 eV for P on K (+, spin 1/2). Where a defect costs more at a greater charge, by these energies it never takes that charge with the Fermi level in the gap. Interstitial Na (+) has 3 P at 2.85 to 3.07 Å and 4 K at 2.90 to 3.06 Å.", "n-type limit: −0.17 eV, counted from the conduction-band bottom into the gap, and so inside the band. Only with the Fermi level there would the K vacancy (−), the Na vacancy (−) and Na on Sn (3−) cost nothing. By HSE06's edges that is too near the edge to tell whether n-type doping is hindered. This is in the growth that favours n-type doping most, with chemical potentials, counted from the elements at 0 K, of −0.51 eV for K, −0.45 eV for Na, −0.25 eV for Sn and −0.74 eV for P, in equilibrium with solid KSn from the Materials Project.", "In that growth, with the Fermi level at the conduction-band bottom, the formation energies, in the order in which the acceptors would pin it, are 0.17 eV for the K vacancy (−), 0.17 eV for the Na vacancy (−), 0.52 eV for Na on Sn (3−), 0.73 eV for Na on Sn (2−, spin 1/2), 0.38 eV for Sn on P (−), 1.44 eV for K on Sn (3−), 2.28 eV for the Sn vacancy (4−), 2.01 eV for the Sn vacancy (3−, spin 1/2), 3.04 eV for P on K (4−), 1.53 eV for P on K (2−), 1.61 eV for K on Sn (2−, spin 1/2), 0.83 eV for the P vacancy (−), 2.03 eV for P on Na (2−), 1.23 eV for interstitial P (−), 3.04 eV for Na on P (2−), 1.53 eV for P on K (−, spin 1/2), 3.78 eV for K on P (2−), 1.93 eV for P on Na (−, spin 1/2) and 2.21 eV for Na on P (−, spin 1/2). Where a defect costs more at a greater charge, by these energies it never takes that charge with the Fermi level in the gap. Around the K vacancy (−), its 5 nearest P (at first 3.28 to 3.62 Å away) move about 0.1 Å outwards, its 3 nearest Na (at first 3.39 to 3.63 Å away) move about 0.2 Å inwards, its nearest Sn (at first 3.54 Å away) moves about 0.05 Å inwards, and its 4 nearest K (at first 3.96 Å away) move about 0.25 Å inwards.", "The P vacancy (3−), the P vacancy (2−), interstitial P (3−), interstitial P (2−), P on K (3−), P on Na (4−), P on Na (3−), K on P (4−), K on P (−), K on P (3−), Na on P (4−) and Na on P (3−) are left out, since each doesn't hold that charge here, and gives electrons to the conduction band or to distant atoms. Whether a defect holds a charge was tested only in PBEsol or r²SCAN, so a state that is left out might be held with the Fermi level between r²SCAN's band edge and HSE06's. The n-type limit lies beyond r²SCAN's own band edge, so such a state could pin the Fermi level sooner. A hole or an electron in a wide orbital that is made of a band's own states is taken to move with that band's edge from r²SCAN to HSE06. The formation energies above include that change, which is 0.27 eV for P on K (3+, spin 1/2), 0.20 eV for P on K (4−), 0.20 eV for K on P (2−) and 0.20 eV for Na on P (2−)."]}, "run_times": {"this_property": ["Our DFT code, r²SCAN single point (36 atoms, 12 k-points): 25 s on 4 vCPUs (AMD EPYC).", "Our DFT code, r²SCAN single point (36 atoms, 48 k-points): 17 s on 16 vCPUs (AMD EPYC).", "Our DFT code, r²SCAN single point with band energies, 3 runs (36 atoms): from 10 s (24 k-points, bands at 4 k-points) to 27 s (12 k-points, bands at 59 k-points) on 16 vCPUs (AMD EPYC), summing to 57 s.", "Our DFT code, HSE06 single point with band energies (36 atoms, 6 k-points, bands at 2 k-points): 2.8 min on 32 vCPUs (Intel Xeon).", "Our DFT code, r²SCAN DFPT Γ-point phonons, permittivity and Born charges with their ground state (36 atoms, 16 k-points, further k-points of its own for the field's response): 3.0 min on 16 vCPUs (AMD EPYC).", "pydefect, finite-size charge corrections, 215 runs: 1 to 3 s each on 4 vCPUs, summing to 7.2 min.", "Its runs, timed or not, include those on the perfect crystal, and any on an element, but not those behind its hull of competing phases."]}}